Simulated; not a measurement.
{"material": "amorphous Sb₃₄Ge₂₈Te₃₈", "family": "selector and phase-change alloys", "design": {"base": "Sb", "second": "Te", "second_percent": 38, "third": "Ge", "third_percent": 28, "fourth": null, "fourth_percent": 0}, "nominal_atomic_percent": {"Ge": 28.0, "Sb": 34.0, "Te": 38.0}, "method": "One cell of this glass, which learned potentials quenched from the melt and DFT then relaxed. One cell's values scatter about the glass's. The melts were cooled under a load, which was chosen to bring six trial glasses near their measured densities. So fast a quench leaves more disorder than a real glass has, and the composition may really crystallise or unmix. The cells were relaxed in r²SCAN+rVV10 at one k-point, without spin, first by VASP and then more tightly by our DFT code, which moved this cell's atoms by up to 0.05 Å. The density, the neighbours, the spectrum and HSE06's levels are our DFT code's, of the cells as it left them. The moduli, the formation energy and any dielectric constant are VASP's, of the cells as VASP had left them. A cell counts as relaxed if no force is over 0.15 eV/Å. A learned potential proposes how the ions follow a strain or a field, and directions in which it slides are pinned. That can leave one cell's modulus a fifth too high. The moduli are Voigt's averages, an upper bound. Neighbours are counted within 0.4 Å of the sum of their covalent radii but not across four-membered rings, and their means are over the atoms. The mean bond length averages each kind of bond's median. The formation energy is from the elements' crystals and molecules, whose runs had their own cutoff and k-meshes, with no correction. The electrons' responses are plain r²SCAN's. The spectrum is our DFT code's, of independent electrons on a 2×2×2 mesh, with the empty bands raised by HSE06's shift. Tauc's line is fitted where α is 100,000 to 400,000 per cm. The index is at 1550 nm, from that spectrum alone. The index leaves out the defects' absorption, below the Tauc gap or under 0.25 eV in r²SCAN. A nearly gapless cell's index can be a fifth from the others'. In plain r²SCAN this cell's gap is 0.28 eV at Γ, but 0.13 eV on the spectrum's mesh, so a gap at Γ overstates its band gap.", "check_against_measurements": {"summary": "Against measurements on chalcogenide films and glasses, this method's mean error, and its root-mean-square error in a change, were: density 3% low and 4% (32 cases, and 1 with no value); Young's modulus 14% low and 20% (32 cases); index 7% high and 11% (18 cases); dielectric constant κ 4% high and 24% (8 cases, and 2 with no value); Tauc gap 22% low and 29% (27 cases). Over amorphous materials of all sorts, they were 1% high and 2% for 50 bond lengths, and 1% high and 13% for 53 coordination numbers. Between like materials the Tauc gap did no better than predicting no change. There were too few cases to judge dielectric constant κ. No formation energy or thermal conductivity was compared. The check didn't have our DFT code's relaxation, spectra and levels, so the errors with those are untested.", "properties": {"density": {"bar": "met", "least_change_taken_as_resolved": "10%"}, "Young's modulus": {"bar": "missed, with an error in a change of 20%, against a bar of 13% and 44% for predicting no change", "least_change_taken_as_resolved": "22%"}, "refractive index": {"bar": "missed, with an error in a change of 11%, against a bar of 3.5% and 22% for predicting no change", "least_change_taken_as_resolved": "13%"}, "mean bond length": {"bar": "missed, with an error in a change of 2.7% among films, against a bar of 2% and 22% for predicting no change", "least_change_taken_as_resolved": "4%"}, "mean coordination number": {"bar": "missed, with an error in a change of 13% (15% among films), against a bar of 10% and 69% for predicting no change", "least_change_taken_as_resolved": "17%"}}, "failed": {"Tauc gap, between like materials": "an error in a change of 29%, against a bar of 9% and 24% for predicting no change"}}, "atoms_in_the_cell": {"Ge": 28, "Sb": 34, "Te": 38}, "density_g_per_cm3": 5.84, "youngs_modulus_gpa": null, "mean_coordination": 2.94, "mean_bond_length_angstrom": 2.748, "formation_energy_ev_per_atom": 0.077, "refractive_index": 5.352, "tauc_gap_ev": 0.39, "bulk_modulus_gpa": null, "shear_modulus_gpa": null, "hse06_gap_between_levels_at_gamma_ev": 0.417, "failures": ["It gave no response to a field. As VASP had left it, its gap in r²SCAN is under 0.25 eV, which is too narrow for a finite field."], "structure_from_the_learned_potential": {"cubic_cell_side_angstrom": 14.52, "positions_angstrom": {"Ge": [[1.342, 12.321, 2.922], [6.719, 7.417, 7.821], [12.669, 5.62, 0.024], [4.241, 1.902, 9.751], [0.51, 12.13, 8.498], [10.132, 9.963, 1.074], [4.265, 7.82, 8.188], [6.508, 4.39, 2.611], [13.473, 7.959, 14.254], [7.59, 6.3, 1.368], [9.674, 5.513, 2.883], [0.178, 5.932, 8.488], [8.174, 3.41, 10.601], [5.103, 4.483, 7.697], [1.829, 4.253, 5.846], [12.572, 2.776, 2.591], [7.296, 8.709, 12.444], [12.014, 5.175, 2.329], [9.298, 13.579, 9.85], [7.588, 1.056, 13.687], [2.966, 6.139, 2.908], [1.007, 4.836, 3.643], [3.673, 5.194, 0.765], [2.961, 11.637, 1.019], [14.462, 3.909, 14.485], [4.562, 1.273, 12.092], [13.463, 6.141, 4.094], [7.381, 11.648, 2.658]], "Sb": [[10.649, 13.357, 3.935], [14.177, 5.85, 11.072], [13.334, 14.193, 8.238], [7.512, 9.819, 6.935], [7.05, 8.113, 3.286], [11.314, 11.487, 7.629], [1.357, 11.173, 6.19], [6.616, 10.701, 9.592], [11.737, 1.839, 4.922], [2.709, 12.588, 9.97], [14.293, 3.569, 7.38], [0.198, 8.468, 5.415], [4.082, 7.337, 10.841], [8.678, 3.076, 3.424], [13.184, 10.647, 9.699], [0.458, 1.645, 9.622], [8.886, 13.287, 6.291], [13.021, 11.822, 14.122], [12.02, 4.607, 5.928], [11.461, 1.165, 0.798], [10.677, 5.035, 12.765], [11.467, 6.893, 10.643], [2.178, 6.725, 6.894], [9.379, 7.194, 4.908], [6.833, 0.498, 5.079], [2.582, 1.051, 13.837], [5.284, 6.054, 4.365], [4.487, 13.771, 0.551], [4.477, 13.321, 5.414], [1.607, 8.202, 13.742], [7.905, 5.325, 6.562], [0.671, 2.631, 2.199], [4.651, 9.518, 1.415], [13.452, 1.772, 13.241]], "Te": [[10.246, 12.454, 0.068], [6.554, 13.426, 8.994], [9.935, 4.598, 8.466], [7.073, 10.793, 0.217], [11.893, 9.051, 12.507], [9.325, 7.224, 14.079], [1.552, 11.029, 13.429], [3.912, 10.35, 7.574], [9.581, 10.654, 3.759], [2.869, 14.507, 3.447], [1.071, 14.099, 11.855], [2.029, 8.511, 2.613], [3.096, 4.226, 9.628], [13.045, 7.769, 7.63], [9.394, 1.121, 11.642], [2.882, 0.325, 8.164], [6.192, 3.226, 12.686], [12.573, 3.035, 10.854], [1.166, 8.365, 10.898], [5.722, 13.484, 12.448], [9.278, 3.008, 0.567], [14.215, 13.819, 1.286], [12.798, 11.327, 5.219], [5.259, 10.951, 4.063], [9.922, 0.835, 7.844], [4.025, 2.901, 5.768], [8.856, 10.586, 11.265], [7.907, 14.227, 2.564], [5.36, 6.858, 14.201], [4.652, 2.911, 1.575], [7.086, 6.748, 10.375], [6.585, 2.298, 8.6], [12.32, 13.032, 11.035], [2.087, 4.746, 13.247], [4.665, 9.974, 11.757], [14.221, 0.695, 5.559], [12.932, 9.638, 1.71], [9.968, 9.0, 7.873]]}}, "structure_relaxed_by_dft": {"cubic_cell_side_angstrom": 14.634, "positions_angstrom": {"Ge": [[1.197, 12.367, 2.825], [6.708, 7.432, 7.894], [12.712, 5.585, 0.063], [4.314, 2.011, 9.808], [0.542, 12.253, 8.541], [10.296, 9.849, 1.274], [4.238, 7.885, 8.283], [6.531, 4.438, 2.545], [13.504, 7.942, 14.481], [8.013, 6.154, 1.406], [9.809, 5.483, 3.004], [0.221, 6.09, 8.431], [8.203, 3.641, 10.686], [5.132, 4.505, 7.634], [1.956, 4.308, 5.805], [12.737, 2.741, 2.623], [7.336, 8.825, 12.664], [12.142, 5.126, 2.403], [9.31, 13.774, 9.992], [7.55, 1.148, 13.802], [2.933, 6.198, 2.869], [0.975, 4.895, 3.652], [3.66, 5.283, 0.71], [2.901, 11.781, 0.972], [14.534, 3.907, 14.607], [4.568, 1.366, 12.17], [13.574, 6.256, 4.091], [7.469, 11.595, 2.654]], "Sb": [[10.683, 13.432, 4.046], [14.365, 5.847, 11.039], [13.526, 14.358, 8.229], [7.686, 9.821, 7.078], [7.12, 8.037, 3.128], [11.332, 11.669, 7.975], [1.613, 11.255, 6.299], [6.813, 10.795, 9.733], [11.82, 1.917, 4.962], [2.746, 12.851, 10.01], [14.536, 3.643, 7.376], [0.225, 8.757, 5.436], [4.204, 7.319, 10.973], [8.679, 3.099, 3.495], [13.375, 10.756, 9.872], [0.44, 1.751, 9.714], [8.873, 13.389, 6.368], [13.095, 11.854, 14.104], [12.297, 4.639, 5.999], [11.594, 1.103, 0.862], [10.768, 5.05, 12.848], [11.655, 6.867, 10.779], [2.229, 6.853, 6.786], [9.382, 7.325, 4.904], [6.804, 0.359, 5.053], [2.558, 1.088, 13.906], [5.263, 6.103, 4.265], [4.482, 13.886, 0.488], [4.419, 13.325, 5.415], [1.542, 8.193, 13.946], [7.887, 5.41, 6.491], [0.724, 2.667, 2.216], [4.59, 9.678, 1.507], [13.526, 1.75, 13.366]], "Te": [[10.382, 12.316, 0.146], [6.68, 13.512, 9.125], [9.843, 4.702, 8.333], [6.989, 11.021, 0.177], [12.083, 9.055, 12.587], [9.414, 7.282, 14.098], [1.714, 11.018, 13.404], [4.024, 10.441, 7.653], [9.718, 10.729, 3.855], [2.803, 14.518, 3.451], [1.07, 14.278, 11.864], [2.026, 8.607, 2.664], [3.155, 4.332, 9.62], [13.301, 8.065, 7.736], [9.337, 1.254, 11.738], [2.975, 0.437, 8.153], [6.229, 3.352, 12.748], [12.601, 2.93, 10.924], [1.214, 8.318, 11.078], [5.668, 13.634, 12.496], [9.346, 2.97, 0.675], [14.389, 13.953, 1.029], [12.694, 11.508, 5.492], [5.368, 10.932, 4.154], [9.932, 0.821, 7.91], [4.138, 2.887, 5.717], [8.93, 10.733, 11.536], [7.895, 14.184, 2.571], [5.263, 7.064, 14.337], [4.68, 2.974, 1.466], [7.16, 6.784, 10.45], [6.66, 2.441, 8.689], [12.458, 12.998, 11.471], [2.029, 4.796, 13.347], [4.715, 10.116, 11.65], [14.262, 0.649, 5.623], [12.909, 9.415, 1.944], [10.094, 9.11, 8.16]]}}, "structure_as_vasp_had_left_it": {"cubic_cell_side_angstrom": 14.643, "positions_angstrom": {"Ge": [[1.187, 12.385, 2.835], [6.726, 7.432, 7.911], [12.715, 5.589, 0.059], [4.322, 2.011, 9.802], [0.543, 12.252, 8.534], [10.288, 9.858, 1.255], [4.248, 7.879, 8.299], [6.535, 4.439, 2.553], [13.509, 7.948, 14.488], [8.014, 6.152, 1.404], [9.811, 5.484, 3.01], [0.207, 6.086, 8.447], [8.224, 3.631, 10.692], [5.129, 4.508, 7.626], [1.948, 4.301, 5.818], [12.745, 2.743, 2.626], [7.341, 8.847, 12.693], [12.146, 5.131, 2.404], [9.327, 13.772, 9.991], [7.57, 1.112, 13.803], [2.931, 6.204, 2.882], [0.967, 4.898, 3.662], [3.664, 5.29, 0.718], [2.889, 11.803, 0.973], [14.542, 3.912, 14.624], [4.574, 1.37, 12.166], [13.574, 6.267, 4.099], [7.475, 11.617, 2.656]], "Sb": [[10.715, 13.437, 4.054], [14.355, 5.85, 11.061], [13.527, 14.361, 8.247], [7.693, 9.826, 7.064], [7.119, 8.047, 3.125], [11.335, 11.689, 7.991], [1.624, 11.263, 6.285], [6.822, 10.794, 9.732], [11.806, 1.905, 4.963], [2.753, 12.845, 10.01], [14.528, 3.634, 7.388], [0.245, 8.747, 5.431], [4.21, 7.318, 11.0], [8.686, 3.093, 3.509], [13.39, 10.74, 9.872], [0.448, 1.752, 9.725], [8.888, 13.394, 6.372], [13.104, 11.858, 14.111], [12.276, 4.633, 6.013], [11.602, 1.094, 0.864], [10.765, 5.05, 12.851], [11.643, 6.875, 10.775], [2.23, 6.846, 6.801], [9.392, 7.337, 4.906], [6.808, 0.361, 5.061], [2.558, 1.11, 13.906], [5.268, 6.108, 4.281], [4.479, 13.91, 0.484], [4.41, 13.334, 5.42], [1.545, 8.205, 13.95], [7.898, 5.41, 6.493], [0.73, 2.663, 2.224], [4.587, 9.698, 1.509], [13.545, 1.749, 13.377]], "Te": [[10.38, 12.334, 0.135], [6.686, 13.52, 9.125], [9.891, 4.704, 8.314], [6.982, 11.049, 0.174], [12.083, 9.066, 12.595], [9.428, 7.297, 14.115], [1.706, 11.039, 13.406], [4.03, 10.437, 7.651], [9.723, 10.736, 3.851], [2.808, 14.536, 3.441], [1.079, 14.282, 11.868], [2.019, 8.617, 2.665], [3.152, 4.331, 9.627], [13.313, 8.077, 7.741], [9.367, 1.24, 11.741], [2.968, 0.433, 8.154], [6.259, 3.338, 12.757], [12.616, 2.961, 10.939], [1.218, 8.329, 11.077], [5.667, 13.64, 12.491], [9.344, 2.962, 0.678], [14.396, 13.973, 1.023], [12.699, 11.535, 5.502], [5.373, 10.939, 4.156], [9.945, 0.83, 7.91], [4.132, 2.869, 5.719], [8.94, 10.751, 11.544], [7.895, 14.208, 2.571], [5.277, 7.065, 14.354], [4.683, 2.973, 1.464], [7.172, 6.782, 10.47], [6.671, 2.44, 8.685], [12.482, 13.002, 11.473], [2.024, 4.823, 13.361], [4.72, 10.124, 11.661], [14.262, 0.656, 5.638], [12.9, 9.418, 1.947], [10.102, 9.116, 8.158]]}}, "notes_on_the_results": {"why_null": "Values of youngs_modulus_gpa, bulk_modulus_gpa and shear_modulus_gpa that aren't known to be sound are left out."}, "run_times": ["melt and quench on a learned NEP in LAMMPS, and an anneal on PET-MAD-S 1.6, 6 runs (100 atoms): 755 to 1,172 s each on 4 vCPUs (AMD EPYC, Intel Xeon).", "r²SCAN+rVV10 relaxation in our DFT code, 6 runs (100 atoms): 61 to 217 s each on 8 vCPUs (AMD EPYC).", "r²SCAN optical spectrum and HSE06 levels in our DFT code, 6 runs (100 atoms): 117 to 164 s each on 16 vCPUs (AMD EPYC, Intel Xeon)."]}